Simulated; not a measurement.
{"formula": "Mg5PaN5", "space_group": "C2/m", "property": "a calculation that gave no result", "of": {"calculation": "an absorption spectrum with spin–orbit coupling", "settings": {"gap": "HSE06", "wavelength": 589, "thickness": 500}}, "method": {"name": "an absorption spectrum with spin–orbit coupling, for the crystal as relaxed in r²SCAN", "program": "dft"}, "notes": ["The remaining notes are on the crystal's structure and ground state.", "Few compounds of Pa have been made, so a missing competing phase is likelier than usual.", "The ground state's two gaps alone don't show whether spin–orbit coupling has inverted the bands.", "With spin–orbit coupling a gap in r²SCAN is usually too narrow, unless the bands are inverted, so it needn't be nearer the real one than the gap without."], "caution": "The crystal's structure or ground state is in some doubt; see the notes after the results.", "structure": {"cell": {"a": 10.515, "b": 4.441, "c": 6.442, "beta": 109.41}, "sites": [["Mg", "2a", 0, 0, 0], ["Mg", "4i", 0.2999, 0, 0.1617], ["Mg", "4i", 0.315, 0, 0.6421], ["Pa", "2c", 0, 0, 0.5], ["N", "2d", 0, 0.5, 0.5], ["N", "4i", 0.1561, 0, 0.3185], ["N", "4i", 0.1679, 0, 0.8336]], "relaxed_in": "r²SCAN", "starting_structure": "a calculated one from the Alexandria database"}, "ground_state": {"method": "r²SCAN", "program": "dft", "energy_above_hull_meV_per_atom": 69, "magnetic_order": "none"}, "notes_on_the_results": {"notes": ["With spin–orbit coupling r²SCAN's bands have no gap, against 0.14 eV without it, and a metal's spectrum with the coupling hasn't been set up here.", "The remaining notes are on the crystal's structure and ground state.", "In r²SCAN, a gap as narrow as this crystal's is often half the real one, or less."]}, "run_times": {"this_calculation": ["r²SCAN single point (11 atoms, 72 k-points): 9 s on 4 vCPUs (Intel Xeon).", "r²SCAN+SOC single point with band energies (11 atoms, 120 k-points, with a search for the band edges over many further k-points): 23 s on 16 vCPUs (Intel Xeon).", "Together these used 6.7 vCPU-minutes."]}}